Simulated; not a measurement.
{"formula": "BiSF", "space_group": "P6_3/mmc", "property": "band gap", "method": {"name": "HSE06, without phonons or spin–orbit coupling, but for the values that name the coupling", "program": "dft", "known_error": "In our tests on 56 compounds of Tl, Pb or Bi, HSE06 without spin–orbit coupling missed the measured gap by 0.5 eV on average, and was usually too wide."}, "notes": ["The change that spin–orbit coupling makes to the gap is from HSE06 made self-consistent with it.", "In our tests on 16 gaps under 4 eV, HSE06 with the coupling was 0.2 eV narrower than measured on average, and it can be 1 eV narrower in an ionic crystal."], "values": {"band_gap_eV": 1.92, "gap_type": "indirect", "valence_top_at": "K", "conduction_bottom_at": "Γ", "least_direct_gap_eV": 2.46, "least_direct_gap_at": "Γ", "band_gap_with_spin_orbit_eV": 1.38, "least_direct_gap_with_spin_orbit_eV": 1.89}, "structure": {"cell": {"a": 4.189, "c": 17.133}, "sites": [["Bi", "2a", 0, 0, 0], ["Bi", "2c", "1/3", "2/3", 0.25], ["S", "4f", "1/3", "2/3", 0.0865], ["F", "2b", 0, 0, 0.25], ["F", "2d", "1/3", "2/3", 0.75]], "relaxed_in": "r²SCAN", "starting_structure": "a calculated one, made by putting other elements into a structure from the Materials Project or the Crystallography Open Database and relaxing it with the learned potential PET-OMat"}, "ground_state": {"method": "r²SCAN", "program": "dft", "energy_above_hull_meV_per_atom": 37, "band_gap_eV": 1.55, "band_gap_with_spin_orbit_eV": 1.05, "magnetic_order": "none"}, "run_times": {"this_property": ["HSE06 single point with band energies, 2 runs (12 atoms): 12 s (16 k-points, bands at 1 k-point) and 31 s (72 k-points, bands at 2 k-points) on 16 vCPUs (AMD EPYC).", "HSE06+SOC single point with band energies (12 atoms, 16 k-points, bands at 1 k-point): 51 s on 16 vCPUs (AMD EPYC).", "Together these used 25 vCPU-minutes."]}}